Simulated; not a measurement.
{"material": "an amorphous solid of 80.0% TeO₂, 15.0% Li₂O, 5.0% Nb₂O₅ by moles", "nominal_atomic_percent": {"Li": 9.38, "Nb": 3.12, "O": 62.5, "Te": 25.0}, "how_its_cells_were_made": "The learned potential PET-MAD-S 1.6 cooled 6 melts of about 97 atoms (starting temperature 3300 to 3600 K) at 90 to 98 K/ps, with its pressure corrected to DFT's, to 45% of their starting temperature, and then to 300 K in a few ps. VASP, in r²SCAN+rVV10 without spin, then relaxed each glass's atoms and volume at 0 K. Springs kept the hot anions from pairing. So fast a quench leaves more disorder than a real glass has, and the composition may really crystallise or unmix.", "cell": "Number 1 of 6. One cell's values scatter about the glass's.", "atoms_in_the_cell": {"Li": 9, "Nb": 3, "O": 62, "Te": 25}, "structure": {"method": "A learned potential's quench, last relaxed in r²SCAN+rVV10 by our DFT code.", "cubic_cell_side_angstrom": 11.363, "positions_angstrom": {"Li": [[11.14, 8.1, 6.54], [11.27, 1.66, 10.54], [9.38, 4.2, 1.16], [2.28, 6.63, 9.04], [6.56, 10.67, 6.21], [10.33, 2.42, 5.06], [0.12, 4.14, 10.72], [1.51, 2.52, 6.01], [8.63, 1.28, 3.34]], "Nb": [[5.1, 5.57, 9.76], [0.09, 5.39, 4.4], [6.72, 2.31, 1.34]], "O": [[1.06, 9.56, 5.87], [0.24, 7.89, 1.31], [2.35, 1.23, 8.04], [9.53, 9.19, 6.55], [7.54, 0.7, 5.01], [10.63, 0.98, 6.31], [1.42, 2.86, 10.23], [0.49, 6.09, 6.39], [10.5, 0.07, 0.09], [1.4, 0.96, 1.31], [9.66, 5.82, 5.05], [2.69, 7.65, 2.47], [3.34, 5.22, 9.67], [9.08, 8.69, 9.37], [5.11, 6.12, 0.33], [1.21, 10.85, 10.09], [4.48, 6.78, 5.46], [8.16, 0.35, 10.13], [10.81, 2.9, 0.78], [3.49, 2.41, 5.85], [2.98, 7.75, 7.58], [4.42, 11.32, 4.6], [4.97, 9.79, 2.58], [4.66, 4.34, 4.07], [10.36, 2.11, 8.89], [3.16, 10.5, 0.65], [9.13, 7.7, 0.63], [7.67, 3.0, 2.85], [5.89, 1.36, 11.17], [9.8, 6.5, 8.15], [8.65, 3.26, 5.38], [7.24, 10.16, 7.91], [9.82, 9.77, 2.39], [2.22, 5.67, 4.48], [5.34, 5.93, 7.76], [2.38, 8.37, 10.2], [6.11, 10.04, 10.81], [9.93, 4.37, 3.09], [7.87, 3.29, 0.08], [5.5, 0.85, 6.88], [7.37, 6.06, 10.19], [5.34, 3.65, 1.48], [1.54, 10.0, 3.36], [7.61, 5.64, 1.62], [5.61, 1.1, 2.49], [1.59, 3.84, 7.55], [7.99, 1.75, 7.58], [0.36, 7.59, 4.18], [3.96, 10.16, 9.36], [0.37, 3.71, 5.02], [0.62, 5.73, 9.22], [1.59, 0.82, 5.02], [3.07, 4.99, 1.8], [0.33, 8.45, 8.52], [6.43, 9.13, 5.11], [9.76, 4.97, 10.66], [7.17, 8.06, 2.63], [5.08, 7.71, 9.46], [5.95, 3.96, 9.6], [0.57, 5.49, 2.43], [10.6, 1.44, 3.3], [8.14, 0.77, 1.53]], "Te": [[0.44, 2.41, 2.24], [1.23, 10.52, 0.64], [1.76, 6.45, 1.34], [2.67, 2.91, 8.9], [6.29, 0.22, 9.69], [4.04, 0.12, 2.76], [10.56, 7.36, 9.67], [4.88, 5.32, 2.21], [4.35, 8.98, 10.82], [9.66, 0.72, 7.95], [10.02, 7.92, 2.35], [11.21, 4.9, 7.68], [4.82, 7.67, 7.21], [0.21, 10.96, 4.83], [8.19, 8.56, 7.63], [8.19, 4.31, 9.86], [6.78, 9.72, 3.42], [6.9, 2.09, 6.02], [8.82, 10.77, 0.42], [3.64, 5.02, 5.5], [7.25, 7.14, 0.63], [3.58, 0.64, 6.34], [2.01, 9.62, 8.75], [2.05, 8.41, 4.3], [8.34, 4.63, 4.07]]}}, "density": {"method": "The volume that VASP's r²SCAN+rVV10 gave after the learned potential's quench.", "known_error": "It was 4% from the measured density (root mean square) in 45 oxide glasses and dense films.", "g_per_cm3": 5.12}, "thermal_conductivity": {"method": "Calculated by the harmonic theory of Allen and Feldman, in r²SCAN+rVV10 without spin, by our plane-wave PAW DFT code. That relaxed the cell's atoms again at its volume, to 0.003 eV/Å, and found its force constants by perturbation theory, at 500 eV and Γ. They were interpolated to 4×4×4 wavevectors, with the long-ranged forces of the Born charges. A mode's diffusivity sums its couplings to the others by the heat flux, and we gave that sum's delta function a Gaussian's standard deviation of 1 meV, which is four spacings of the lower half of the modes. The modes have Bose–Einstein statistics, and the structure is frozen at every temperature. Anharmonicity, the long free paths of sound waves, any electrons' heat and a film's interfaces are left out.", "known_error": "It usually reads low, and it failed its check on films. For about 55 bulk oxide glasses at room temperature, it gave a median 0.8 of the measured value, and 0.65 to 1.1 for eight in ten. About a quarter of those were measured as diffusivities, which we multiplied by our own heat capacities. For 19 oxide and nitride films the median was 0.8 too, but that range was 0.5 to 1.6, and it predicted the changes between one laboratory's films no better than assuming none. In–Zn and In–Ga–Zn oxides read 0.45 to 0.75, and no oxide of Hf or Zr could be checked. Other temperatures are nearly unchecked, and the cold values can be much lower still, as Si₃N₄'s was at 100 K.", "at_300_k_w_per_m_k": 0.547, "along_x_y_and_z_at_300_k_w_per_m_k": [0.58, 0.534, 0.528], "by_temperature_w_per_m_k": {"100 K": 0.293, "150 K": 0.391, "200 K": 0.461, "250 K": 0.511, "300 K": 0.547, "400 K": 0.593, "500 K": 0.619, "600 K": 0.634}}, "dielectric_response": {"method": "Perturbation theory in r²SCAN+rVV10 by our DFT code, on a shifted 2×2×2 mesh, with the ions' part from the harmonic modes at Γ. One soft mode can dominate that part in a cell.", "known_error": "These weren't themselves checked against measurements. In 356 oxide cells both constants were a median 2% above those of a method in VASP, whose static constant erred by about 25% against measured oxides. That one was 1.6 to 1.8 times too high for five of nine films with much La or Zr, and only 0.4 to 0.6 of the four highest measured constants, those of Nb₂O₅, SrTa₂O₆, LaLuO₃ and a bismuth borate.", "electronic_dielectric_constant": 4.3, "static_dielectric_constant": 23.0, "mean_born_charges_e": {"Li": 1.14, "Nb": 6.11, "O": -2.15, "Te": 4.18}}, "run_times": ["r²SCAN+rVV10 relaxation, perturbation theory with a field and Allen–Feldman sums in our DFT code (99 atoms): 492 s on 16 vCPUs (AMD EPYC)."]}